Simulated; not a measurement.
{"formula": "Cs2PdSb2", "space_group": "Cmcm", "property": "Seebeck coefficient against doping and temperature", "of": {"carriers": "electrons"}, "method": {"name": "Boltzmann equation at a constant relaxation time, on HSE06's bands with spin–orbit coupling, as our own script fitted them to its levels and r²SCAN's", "program": "The DFT code and BoltzTraP2 26.3.1", "known_error": "In our tests on 16 doped crystals with gaps under 1 eV in r²SCAN, it missed 66 measured coefficients by 20 μV/K in the median, and nine in ten by under 70."}, "notes": ["BoltzTraP2 interpolated the bands from 411 k-points that symmetry leaves distinct, and misses further points near the edges by about 4 meV.", "In an intermetallic compound of a transition metal, HSE06 can make the gap far too wide.", "Each mass is that of one parabolic band with as many electrons and the same conductivity or Seebeck coefficient. Those are of the electrons alone, and count the undoped crystal's own among them.", "The values without an axis are for grains of all orientations side by side.", "While one sign of carrier conducts, the coefficient depends on how the relaxation time changes with energy, and not on its length. The second set of values has scattering in proportion to the density of states, which in doped crystals missed measurements by more, nearly always falling short, and sometimes had the wrong sign.", "The highest power factor is sought among the dopings of 10¹⁷ to 10²¹ per cm³ that give the coefficient the carriers' own sign, and leave the Fermi level within 0.5 eV of the gap.", "Doping only moves the Fermi level in the static crystal's bands, which is crude at 10²¹ per cm³. Phonon drag and polarons are left out, and whether the crystal can be so doped or so heated isn't calculated.", "The remaining notes are on the crystal's structure and ground state.", "Without spin–orbit coupling, a narrow gap in r²SCAN+rVV10 of a compound of Sb, Te, Hg or Tl can be too wide as well as too narrow."], "caution": "Some of these results are doubtful; see the notes after them.", "values": {"net_doping_per_cm3": [1e+18, 1e+19, 1e+20, 1e+21], "seebeck_coefficient_microvolt_per_K": {"300 K": [-574, -377, -193, -62], "600 K": [-673, -475, -281, -110], "900 K": [-679, -523, -326, -139]}, "seebeck_coefficient_with_scattering_by_density_of_states_microvolt_per_K": {"300 K": [-504, -308, -130, -52], "600 K": [-615, -418, -229, -88], "900 K": [-654, -478, -285, -114]}, "seebeck_coefficient_by_axis_microvolt_per_K": {"a": {"300 K": [-585, -388, -205, -66], "600 K": [-683, -485, -290, -110], "900 K": [-704, -526, -329, -136]}, "b": {"300 K": [-538, -340, -152, -51], "600 K": [-632, -435, -242, -103], "900 K": [-570, -498, -305, -140]}, "c": {"300 K": [-569, -372, -188, -55], "600 K": [-667, -470, -276, -114], "900 K": [-660, -524, -328, -148]}}, "conductivity_over_relaxation_time_1e18_per_ohm_m_s": {"300 K": [0.039, 0.39, 3.7, 29], "600 K": [0.033, 0.33, 3.2, 29], "900 K": [0.032, 0.3, 3.0, 27]}, "conductivity_over_relaxation_time_by_axis_1e18_per_ohm_m_s": {"a": {"300 K": [0.068, 0.68, 6.6, 60], "600 K": [0.063, 0.63, 6.3, 59], "900 K": [0.063, 0.59, 5.9, 55]}, "b": {"300 K": [0.018, 0.18, 1.5, 6.3], "600 K": [0.011, 0.11, 1.0, 6.6], "900 K": [0.0096, 0.085, 0.82, 6.6]}, "c": {"300 K": [0.031, 0.31, 2.9, 20], "600 K": [0.025, 0.25, 2.5, 21], "900 K": [0.025, 0.23, 2.2, 21]}}, "undoped_seebeck_coefficient_microvolt_per_K": {"600 K": -342, "900 K": -247}, "undoped_seebeck_coefficient_with_scattering_by_density_of_states_microvolt_per_K": {"600 K": -639, "900 K": -447}, "undoped_seebeck_coefficient_by_axis_microvolt_per_K": {"a": {"600 K": -658, "900 K": -531}, "b": {"600 K": 265, "900 K": 291}, "c": {"600 K": -120, "900 K": -57}}, "undoped_conductivity_over_relaxation_time_1e18_per_ohm_m_s": {"600 K": 0.00011, "900 K": 0.0099}, "undoped_conductivity_over_relaxation_time_by_axis_1e18_per_ohm_m_s": {"a": {"600 K": 0.00017, "900 K": 0.016}, "b": {"600 K": 5.5e-05, "900 K": 0.0051}, "c": {"600 K": 9.4e-05, "900 K": 0.0089}}, "undoped_carriers_of_each_sign_per_cm3": {"600 K": 2100000000000000.0, "900 K": 2.1e+17}, "fermi_level_above_the_conduction_band_bottom_eV": {"300 K": [-0.11, -0.05, 0.02, 0.16], "600 K": [-0.28, -0.16, -0.03, 0.15], "900 K": [-0.46, -0.29, -0.1, 0.13]}, "conductivity_mass_in_electron_masses": {"300 K": [0.72, 0.72, 0.76, 0.97], "600 K": [0.85, 0.85, 0.87, 0.98], "900 K": [0.93, 0.93, 0.94, 1.0]}, "seebeck_mass_in_electron_masses": {"300 K": [1.9, 1.9, 1.9, 2.1], "600 K": [2.0, 2.0, 2.0, 2.0], "900 K": [1.9, 1.9, 1.9, 1.8]}, "highest_power_factor_over_relaxation_time_1e10_W_per_m_K2_s": {"300 K": 15, "600 K": 38, "900 K": 55}, "doping_at_that_power_factor_per_cm3": {"300 K": 3e+20, "600 K": 6e+20, "900 K": 7e+20}, "seebeck_coefficient_at_that_power_factor_microvolt_per_K": {"300 K": -133, "600 K": -149, "900 K": -166}, "gap_of_these_bands_eV": 1.23}, "structure": {"cell": {"a": 7.532, "b": 15.06, "c": 6.772}, "sites": [["Cs", "4c", 0, 0.1988, 0.25], ["Cs", "4c", 0, 0.6036, 0.25], ["Pd", "4a", 0, 0, 0], ["Sb", "8g", 0.1851, 0.8992, 0.25]], "relaxed_in": "r²SCAN+rVV10", "starting_structure": "a calculated one from the Materials Project"}, "ground_state": {"method": "r²SCAN+rVV10", "program": "dft", "energy_above_hull_meV_per_atom": 0, "magnetic_order": "none"}, "notes_on_the_results": {"notes": ["The bands are r²SCAN's, corrected by a fit to HSE06's own levels at 50 k-points. Near the edges the fit misses a point that is left out of it by about 16 meV, on average.", "The bands have a gap of 1.23 eV, against a gap of 0.95 eV in r²SCAN with spin–orbit coupling.", "Within 0.3 eV of their bottom, the conduction bands have minima at a point near k = (0.55, 0.02, 0.3) (4 valleys), at Γ (one valley, 0.14 eV higher) and at the zone-boundary point k = (0.5, 0.5, 0) (one valley, 0.18 eV higher). Here k is in the reciprocal axes of the conventional cell. Near the valence band's top the fit misses one of HSE06's own levels by 54 meV. Valleys with a barrier of under 15 meV between them count as one.", "The undoped crystal's own electrons and holes change the coefficient by 10 μV/K or more up to 10¹⁸ per cm³ at 900 K, and the second set's often at heavier doping and lower temperature too. Those values hang on the gap, and on giving electrons and holes the same relaxation time.", "The undoped values hang on the gap, and the coefficient above all on the assumption that electrons and holes have the same relaxation time. At 600 K they hold only for a perfect crystal, since a real one's defects can outnumber so few carriers. At 600 K the coefficient can be tens of μV/K off, since the sums count no state over 18 kT from the Fermi level. At 300 K the gap is too wide for the sums to give them."]}, "run_times": {"this_property": ["r²SCAN single point, 2 runs (10 atoms): 10 s (36 k-points) and 14 s (96 k-points) on 4 vCPUs (AMD EPYC).", "r²SCAN single point with band energies, 3 runs (10 atoms, 36 k-points): from 14 s (bands at 34 k-points) to 28 s (bands at 45 k-points) on 4 vCPUs (AMD EPYC), summing to 66 s.", "r²SCAN+SOC single point with band energies, 10 runs (10 atoms, 36 k-points): from 11 s (bands at 8 k-points) to 43 s (bands at 79 k-points) on 16 vCPUs (AMD EPYC), summing to 5.1 min.", "Gaussian-process model of a hybrid's correction to the bands, 4 runs: 2 to 3 s each on 4 vCPUs, summing to 11 s.", "HSE06+SOC single point with band energies, 6 runs (10 atoms, 3×3×3 k-mesh, light settings): from 59 s (bands at 6 k-points) to 91 s (bands at 9 k-points) on 32 vCPUs (AMD EPYC), summing to 8.1 min.", "BoltzTraP2, band interpolation and Boltzmann transport (10 atoms, 9 bands, 411 irreducible k-points): 9 s on 4 vCPUs (AMD EPYC).", "BoltzTraP2, band interpolation and search for valleys (10 atoms, 9 bands, 411 irreducible k-points): 6 s on 4 vCPUs (Intel Xeon).", "Together these used 5.8 vCPU-hours."]}}